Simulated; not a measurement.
{"formula": "Rb2Au2SeS", "space_group": "Amm2", "property": "electric field gradients and quadrupole couplings", "method": {"name": "r²SCAN+rVV10", "program": "dft", "known_error": "These runs use's own PAW data, which differ from the ground state's."}, "notes": ["The gradients are for atoms at rest. Vzz is the tensor's principal value of largest size. A coupling is the size of eQVzz/h, for the isotope's tabulated quadrupole moment Q (Stone, IAEA, INDC(NDS)-0833, 2021). A site's number counts its element's sites in the structure's order.", "Spin–orbit coupling is left out, which can move the gradients at and beside Au. In our tests it moved some heavy elements' by next to nothing, and Bi's in Bi₂Se₃ by over half.", "The remaining notes are on the crystal's structure and ground state.", "The gap in r²SCAN+rVV10 is typically 20 to 30% too narrow, by our tests.", "With spin–orbit coupling a gap in r²SCAN+rVV10 is usually too narrow, so it needn't be nearer the real one than the gap without."], "caution": "Some of these results are doubtful; see the notes after them.", "structure": {"cell": {"a": 6.601, "b": 6.64, "c": 8.231}, "sites": [["Rb", "2a", 0, 0, 0], ["Rb", "2b", 0.5, 0, 0.2557], ["Au", "4c", 0.2567, 0, 0.6341], ["Se", "2a", 0, 0, 0.4219], ["S", "2b", 0.5, 0, 0.8374]], "relaxed_in": "r²SCAN+rVV10", "starting_structure": "a calculated one from the Open Quantum Materials Database"}, "values": {"sites": {"Rb1": {"Vzz_1e21_V_per_m2": -6.06, "asymmetry": 0.73, "isotope": "87Rb", "quadrupole_coupling_size_MHz": 19.6, "highest_NQR_line_MHz": 10.6}, "Rb2": {"Vzz_1e21_V_per_m2": -5.32, "asymmetry": 0.87, "isotope": "87Rb", "quadrupole_coupling_size_MHz": 17.2, "highest_NQR_line_MHz": 9.6}, "Au": {"Vzz_1e21_V_per_m2": -51.8, "asymmetry": 0.09, "Vzz_axis": "along its bonds to S and Se", "isotope": "197Au", "quadrupole_coupling_size_MHz": 685, "highest_NQR_line_MHz": 343}, "Se": {"Vzz_1e21_V_per_m2": -26.9, "asymmetry": 0.12}, "S": {"Vzz_1e21_V_per_m2": -12.2, "asymmetry": 0.12, "isotope": "33S", "quadrupole_coupling_size_MHz": 20.5, "highest_NQR_line_MHz": 10.3}}}, "ground_state": {"method": "r²SCAN+rVV10", "program": "dft", "energy_above_hull_meV_per_atom": 2, "magnetic_order": "none"}, "notes_on_the_results": {"notes": ["Among the atoms of Au, Vzz lies along 2 different directions.", "By Löwdin's projections in the DFT code, Au's d orbitals hold 9.72 electrons, and dxy + dx²−y² − (dxz + dyz)/2 − dz² is +0.24, with z along the axis of Vzz. These counts move charge from anions to cations, so they compare only between sites with like neighbours, and to about 0.03 electron. A positive imbalance makes Vzz more positive, but uneven p orbitals, which aren't counted, often outweigh it.", "The gradient at Au is less sure than the known error says. Those of linear gold(I) were 11 to 38% too small, and those of square-planar gold(III) up to 1.9 mm/s off, most of all where the measured one is near zero.", "Where the asymmetry is near 1, Vzz's sign and axis say little."]}, "run_times": {"this_property": ["r²SCAN+rVV10 single point with electric field gradients (6 atoms, 192 k-points): 8 s on 4 vCPUs (AMD EPYC).", "r²SCAN+rVV10 single point (6 atoms, 192 k-points): 34 s on 4 vCPUs (Intel Xeon).", "Together these used 2.8 vCPU-minutes."]}}